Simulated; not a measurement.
{"material": "amorphous Si₆₃N₂₇C₁₀ at 2.537 g/cm³", "nominal_atomic_percent": {"C": 10.0, "N": 27.0, "Si": 63.0}, "how_its_cells_were_made": "Learned potentials (NEPs) cooled 6 melts of about 100 atoms (starting temperature 3400 to 3900 K) at 7.4 to 8.5 K/ps, at the stated density. Of several coolings of each, the amorphous one of lowest energy was annealed by the learned potential PET-MAD. The amorphous ones were 2 from NEP89 and 4 from the NEP fitted to PBEsol. VASP, in r²SCAN+rVV10 without spin, then relaxed each glass's atoms at 0 K. Springs hindered gas molecules from forming while it was hot. The density is an input. So fast a quench leaves far more dangling bonds than a real film has, and the composition may really crystallise or unmix.", "cell": "Number 4 of 6. One cell's values scatter about the glass's.", "atoms_in_the_cell": {"C": 10, "N": 28, "Si": 65}, "structure": {"method": "A learned potential's quench, last relaxed in r²SCAN+rVV10 by our DFT code.", "cubic_cell_side_angstrom": 11.523, "positions_angstrom": {"C": [[1.87, 0.89, 8.88], [6.77, 11.37, 5.47], [1.11, 2.97, 6.79], [10.24, 5.96, 6.92], [3.33, 3.92, 4.43], [5.18, 5.97, 10.76], [1.43, 4.55, 6.66], [9.7, 4.79, 3.45], [4.2, 5.26, 11.38], [2.13, 11.18, 8.97]], "N": [[8.27, 2.23, 4.22], [0.85, 4.96, 3.79], [11.42, 0.73, 6.72], [10.74, 4.14, 10.34], [8.44, 3.0, 1.63], [9.53, 11.38, 5.03], [3.88, 2.17, 10.82], [6.73, 1.77, 11.1], [10.59, 1.64, 9.21], [3.79, 0.56, 5.28], [11.24, 6.56, 1.58], [4.04, 4.42, 3.48], [11.38, 3.09, 1.87], [4.14, 3.0, 6.93], [6.82, 4.56, 3.32], [7.66, 4.39, 10.93], [5.71, 3.37, 9.18], [2.56, 3.77, 1.12], [2.39, 6.45, 2.02], [8.89, 11.49, 7.75], [0.99, 2.09, 11.18], [6.77, 2.07, 6.81], [9.9, 0.78, 2.36], [11.02, 2.32, 4.44], [5.52, 2.39, 4.33], [2.09, 3.72, 9.27], [5.55, 3.25, 1.37], [1.31, 5.89, 10.97]], "Si": [[0.85, 6.47, 2.88], [9.69, 5.75, 1.76], [3.95, 8.78, 6.23], [7.19, 0.38, 7.28], [0.29, 1.74, 8.0], [7.84, 8.58, 6.65], [4.0, 6.76, 2.84], [6.61, 5.63, 7.54], [9.29, 9.04, 3.18], [0.73, 4.87, 9.72], [10.46, 10.34, 10.99], [8.16, 10.23, 4.91], [6.9, 1.7, 5.1], [2.4, 9.42, 9.39], [0.15, 7.11, 11.49], [4.8, 9.19, 9.36], [0.98, 9.27, 11.27], [2.18, 9.82, 1.65], [5.39, 1.87, 10.01], [5.7, 7.97, 7.53], [6.43, 6.29, 3.35], [2.51, 5.47, 0.62], [9.64, 10.74, 1.61], [7.74, 8.24, 11.46], [4.22, 11.26, 1.02], [10.88, 2.44, 10.7], [1.71, 9.35, 3.95], [1.75, 8.23, 7.43], [4.41, 8.71, 1.56], [7.51, 6.65, 5.43], [5.49, 3.55, 3.06], [9.96, 2.17, 1.31], [9.46, 0.27, 9.41], [2.03, 5.12, 5.05], [11.2, 3.75, 3.46], [2.31, 2.23, 10.12], [9.31, 5.05, 10.99], [2.39, 0.6, 2.22], [8.83, 4.69, 6.89], [5.79, 3.36, 7.47], [9.54, 7.24, 10.19], [9.69, 1.23, 4.03], [10.18, 11.13, 6.59], [0.68, 1.68, 5.5], [4.11, 3.48, 0.41], [0.47, 5.85, 7.58], [7.43, 0.25, 10.66], [5.45, 7.82, 11.11], [5.79, 11.3, 9.04], [11.19, 9.0, 6.65], [1.37, 2.52, 1.28], [7.13, 3.12, 0.53], [6.43, 4.88, 9.79], [5.01, 10.81, 5.0], [4.08, 2.3, 5.28], [8.27, 3.68, 3.25], [9.7, 7.61, 7.77], [5.68, 10.35, 2.62], [11.18, 8.21, 4.34], [2.25, 0.19, 4.49], [9.67, 5.97, 4.98], [2.64, 3.58, 7.61], [8.07, 7.37, 2.08], [2.96, 7.39, 4.74], [7.47, 10.36, 0.94]]}}, "density": {"method": "It's an input.", "g_per_cm3": 2.54}, "pressure": {"method": "The static pressure at that density, in r²SCAN+rVV10 by our DFT code.", "known_error": "It was within 1.5 GPa of VASP's in 19 films. It depends on the quench, and isn't a prediction of a deposited film's stress.", "gpa": -0.7}, "thermal_conductivity": {"method": "Calculated by the harmonic theory of Allen and Feldman, in r²SCAN+rVV10 without spin, by our plane-wave PAW DFT code. That relaxed the cell's atoms again at its volume, to 0.003 eV/Å, and found its force constants by perturbation theory, at 500 eV and the k-point (¼, ¼, ¼). They were interpolated to 4×4×4 wavevectors. The long-ranged forces of the Born charges are left out in this cell, where the filled and empty levels at that k-point, which may be a defect's, lie within 0.5 eV, and the levels there are smeared by 0.05 eV. A mode's diffusivity sums its couplings to the others by the heat flux, and we gave that sum's delta function a Gaussian's standard deviation of 1.4 meV, which is four spacings of the lower half of the modes. The modes have Bose–Einstein statistics, and the structure is frozen at every temperature. Anharmonicity, the long free paths of sound waves, any electrons' heat and a film's interfaces are left out.", "known_error": "It failed its check, and can read far too low. For 17 films of silicon nitride, silicon and carbon at room temperature, it gave a median 0.7 of the measured value, and 0.4 to 1.0 for eight in ten. It told them apart no better than one constant does. Hydrogenated silicon came out at a third of the measured value, and a bulk diamond-like carbon at under a tenth. Three carbon films read 0.8 to 1.5 at room temperature, and 0.4 to 0.9 at 100 K.", "cautions": ["Some of these results are doubtful; see the notes after them."], "at_300_k_w_per_m_k": 0.889, "along_x_y_and_z_at_300_k_w_per_m_k": [1.02, 0.72, 0.93], "by_temperature_w_per_m_k": {"100 K": 0.44, "150 K": 0.632, "200 K": 0.755, "250 K": 0.836, "300 K": 0.889, "400 K": 0.954, "500 K": 0.989, "600 K": 1.01}, "notes_on_the_results": {"cautions": ["In this cell, halving or doubling the Gaussian changes the value at 100 K by 13%."]}}, "run_times": ["r²SCAN+rVV10 relaxation, perturbation theory and Allen–Feldman sums in our DFT code (103 atoms): 694 s on 16 vCPUs (AMD EPYC)."]}